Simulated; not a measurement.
{"formula": "ZnBe2S3", "space_group": "Fdd2", "property": "core-level binding energy in X-ray photoemission", "of": {"line": "Be 1s"}, "method": {"name": "HSE06 without the valence electrons' spin–orbit coupling, with a core electron taken out of one atom in a supercell of 72 atoms, and the valence electrons relaxed (ΔSCF)", "program": "dft", "known_error": "In our tests without moments, this calculation in HSE06 missed 25 measured lines of B to Ti by 0.45 eV on average, mostly on the low side."}, "notes": ["The hole leaves the supercell charged. The DFT code adds 0.38 eV for its periodic images, with the electrons' permittivity of 5.1 to 5.2 that it gives in r²SCAN.", "Counted from the valence band's top, an energy tells as much of that top as of the atom's charge, and a spectrum that is counted from the Fermi level would lie higher.", "The sites of Be are numbered as the structure lists them, and a value without a site is the mean over its atoms.", "The energies are the calculation's own, with no measured line to set their scale. In the supercell, the DFT code's search for a lower state of the electrons was off. Satellites, vibrations and surfaces are left out.", "The remaining notes are on the crystal's structure and ground state.", "The gap in r²SCAN is typically 20 to 30% too narrow, by our tests."], "values": {"binding_energy_from_the_valence_band_top_eV": 111.47, "binding_energy_from_the_valence_band_top_by_site_eV": {"Be1": 111.36, "Be2": 111.61, "Be3": 111.44}, "counted_from": "the valence band's top"}, "structure": {"cell": {"a": 7.148, "b": 21.424, "c": 10.031}, "sites": [["Zn", "16b", 0.0017, 0.1696, 0], ["Be", "8a", 0, 0, 0.0005], ["Be", "8a", 0, 0, 0.4999], ["Be", "16b", 0.0009, 0.1656, 0.4991], ["S", "16b", 0.0018, 0.2576, 0.1332], ["S", "16b", 0.0161, 0.4212, 0.6233], ["S", "16b", 0.0162, 0.0825, 0.6174]], "relaxed_in": "r²SCAN", "starting_structure": "a calculated one from the Alexandria database"}, "ground_state": {"method": "r²SCAN", "program": "dft", "energy_above_hull_meV_per_atom": 19, "magnetic_order": "none"}, "notes_on_the_results": {"notes": ["The same calculation in plain r²SCAN gives a mean of 112.25 eV. Part of that difference is the core's own, and alike in all of the element's crystals."]}, "run_times": {"this_property": ["HSE06 single point (24 atoms, 12 k-points): 20 s on 16 vCPUs (AMD EPYC).", "r²SCAN DFPT permittivity and Born charges with their ground state (24 atoms, 32 k-points, further k-points of its own for the field's response): 39 s on 16 vCPUs (AMD EPYC).", "pydefect, image-charge correction: 2 s on 4 vCPUs (AMD EPYC).", "HSE06 ΔSCF core-level binding energy from a ground state and a spin-polarised core-hole run, 3 runs (72 atoms, 4 k-points): 13 to 18 min each on 32 vCPUs (AMD EPYC), summing to 47 min.", "r²SCAN single point (24 atoms, 12 k-points): 11 s on 4 vCPUs (AMD EPYC).", "r²SCAN ΔSCF core-level binding energy from a ground state and a spin-polarised core-hole run, 3 runs (72 atoms, 4 k-points): 69 to 71 s each on 16 vCPUs (AMD EPYC), summing to 3.5 min.", "Together these used 26 vCPU-hours."]}}